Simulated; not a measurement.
{"formula": "Sr2Mg3AgSn4", "space_group": "P-4m2", "property": "optical response and colour of a metal", "method": {"name": "r²SCAN", "program": "dft", "known_error": "In our tests on 21 metals, its reflectance near 633 nm missed the measured one by 4 percentage points in the median, but by 19 to 28 in copper, TiN and AuAl₂, and in an earlier test by 38 in VN."}, "notes": ["The spectrum is that of independent particles, without local fields or spin–orbit coupling. The free electrons' damping isn't calculated, but taken as 0.1 eV. The transitions between bands are smeared by 0.1 eV, and their lifetimes, which would smooth peaks and dips, are left out.", "A reflectance is a flat surface's at normal incidence, and the colour is that of its mirror reflection in daylight. They and ε are means over polarisations. The film is free-standing and has that mean ε, and the sunlight is AM1.5G. The sphere is far smaller than the wavelength, and a value for a range is a mean over photon energy. The dip is the lowest clear local minimum from 390 to 750 nm, and its place is only rough.", "The lowest plasmon is taken as the first energy at which ε₁ rises through zero with an ε₂ under 2, or under 5 if that zero is sharp. The strongest peak of energy loss can lie far higher. Over 8 eV ε₁ often grazes zero, so the plasmon can be many eV wide, and another zero could have counted. Its energy hasn't been tested against measurement."], "structure": {"cell": {"a": 4.707, "c": 12.326}, "sites": [["Sr", "2g", 0, 0.5, 0.2375], ["Mg", "1a", 0, 0, 0], ["Mg", "2g", 0, 0.5, 0.6407], ["Ag", "1b", 0.5, 0.5, 0], ["Sn", "1c", 0.5, 0.5, 0.5], ["Sn", "1d", 0, 0, 0.5], ["Sn", "2g", 0, 0.5, 0.8648]], "relaxed_in": "r²SCAN", "starting_structure": "a calculated one from the Alexandria database"}, "values": {"unscreened_plasma_energy_of_free_electrons_eV": 4.0, "least_unscreened_plasma_energy_over_polarisations_eV": 1.49, "polarisation_of_plasmon_and_onset": "across c", "lowest_plasmon_eV": 11.66, "interband_onset_eV": null, "reflectance_percent": {"450 nm": 56, "550 nm": 43, "633 nm": 41, "650 nm": 42}, "permittivity_at_633_nm": {"ε1": 6.7, "ε2": 16}, "dip_in_reflectance": {"wavelength_nm": 610, "reflectance_percent": 41}, "interband_ε2": {"0.5 eV": 38, "0.75 eV": 17, "1 eV": 12, "1.25 eV": 7.5, "1.5 eV": 11, "2 eV": 16, "3 eV": 19, "5 eV": 4.7}, "colour_CIELAB": {"L*": 72, "a*": 1, "b*": -12, "C*": 12}, "sunlight_absorbed_by_an_opaque_piece_percent": 43, "daylight_through_a_10_nm_film_percent": 26, "width_of_hyperbolic_range_eV": 0.82, "absorption_of_a_small_sphere_in_water_um2_per_um3": {"400 to 700 nm": 13, "700 to 1350 nm": 7.9}, "mean_interband_ε2_from_800_to_2500_nm": 15}, "ground_state": {"method": "r²SCAN", "program": "dft", "energy_above_hull_meV_per_atom": 57, "magnetic_order": "none"}, "notes_on_the_results": {"notes": ["The free electrons' plasma energy is 4.00 eV (4.8 across c and 1.5 along c). The plasmon is given for light polarised across c, where the crystal conducts best. That polarisation's ε₁ first rises through zero at 1.84 eV, but with an ε₂ of 7.7 that is too damped to count as a plasmon. The lowest zero that is sharp, or has little loss, is the plasmon at 11.66 eV.", "Up to 8 eV, the mean ε₂ of the transitions between bands has a local peak of 23 at 2.6 eV. For light polarised across c, the ε₂ of the transitions between bands is already over 1 at 0.3 eV, the lowest energy that is looked at, so no onset is given. A clear window, in which it stays under 1 just above the plasmon, is looked for only where the plasmon lies under 5 eV.", "At 633 nm, by axis, ε is 2.0 + 7.7i across c and 16 + 33i along c. Depending on the polarisation, it reflects 34% across c and 57% along c, a contrast of 24 points by the unrounded values.", "Between 0.5 and 5 eV, a small sphere of it in water absorbs with its most prominent peak at 1.70 eV, where its cross-section for each volume is 16 μm² per μm³ and ε is −2.2 + 7.9i for the polarisation that absorbs most. By 5 eV that cross-section has risen further, to 109. The sphere's plasmon needs ε₁ near −3.5 and a small ε₂.", "From 0.64 eV to 1.46 eV the crystal is hyperbolic: ε₁ is negative for one polarisation and positive for another, and in both larger in size than ε₂. The loss matters least at 0.79 eV, where ε is −50 + 24i across c and 14 + 6.5i along c. Its lower end is set by the positive ε₁, and just beyond it ε is 9.4 + 9.5i along c. Its upper end is set by the negative ε₁, and just beyond it ε is −7.4 + 7.6i across c."]}, "run_times": {"this_property": ["r²SCAN single point with independent-particle optics (10 atoms, 256 k-points, 128-point k-mesh for the optics, 148 bands, k·p interpolation between the k-points): 2.1 min on 4 vCPUs (AMD EPYC)."]}}